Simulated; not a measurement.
{"material": "YRh on Ge(111)", "family": "metallic compounds on silicon and germanium", "design": {"semiconductor": "Ge", "face": "(111)", "contact": "YRh"}, "name": "YRh on Ge(111)", "semiconductor": "Ge", "semiconductor_face": "(111)", "contact": "YRh", "contact_structure": "relaxed from COD 2310893", "contact_space_group": "Pm-3m", "spin": "none, so any magnetic order is left out", "terminating_element": null, "segregated_element": null, "method": "Periodic cells of alternating semiconductor and contact, each with two interfaces and its own orientation of the contact, which takes the strain. The learned potential PET-MAD chose each cell's endings and arrangement. Our DFT code then relaxed all but the semiconductor's middle in r²SCAN (PAW, 480 eV). A barrier joins r²SCAN's Fermi level to the bulk's HSE06 band edges through the electrostatic potential in that middle, with spin–orbit coupling in the valence edge. It and the interface energy are means of the cell's two interfaces. The interface energy is against the bulk semiconductor and the strained contact, whose strain energy is the learned potential's, at the chemical potentials given, which are in the middle of any range that is left free, and against the pure element for any added atoms. That with no reservoir has each cell at the potentials that favour it least, of those that the two crystals allow. A relaxation has settled once its forces are under 0.12 eV/Å and the next step promises under 0.03 eV, or once they are under 0.35 eV/Å and two steps have gained under 0.03 eV.", "check_against_measurements": {"summary": "This method failed its comparison with measurements on such contacts. Against published barriers of 12 compound contacts on Si and Ge, half of them sputtered nitrides and most with one reading, it was 0.30 eV off (root mean square). The difference between two contacts was 0.36 eV off, which is worse than the 0.26 eV of predicting none, and had the right sign in only 7 of 18 pairs that differ by 0.2 eV or more. Three of the nitrides, including the worst miss, had an amorphous layer at the interface, which the calculation lacks, but it fails without them too. SiGe and interface energies are unchecked. So these values are this method's, and aren't known to be a real contact's.", "properties": {}}, "known_limit": "In the comparison with measurements, six of the seven contacts on Ge whose electron barriers were calculated under 0.35 eV measure 0.49 to 0.60 eV. So a low calculated electron barrier on Ge, or a high one for holes, is probably not a real contact's.", "notes": ["every interface is clean and at 0 K; the search lets the outer 3 to 4 Å of each crystal mix, which for a reactive metal can take up most or all of the contact, as that may be only 11 Å thick", "the search is short and can miss the lowest arrangement, and the barriers have no image lowering or band bending", "the k-mesh is shifted to leave out the zone's centre, so states at a band's very edge aren't sampled; a negative barrier means that the Fermi level lies in the band, and its size is rough", "VASP supplied the band edges' small steps from the k-mesh to the true extrema, and the spin–orbit shift"], "caution": "Some of these results are doubtful; see the notes after them.", "electron_barrier_eV": 0.39, "hole_barrier_eV": 0.27, "hse06_band_gap_eV": 0.65, "interface_energy_J_per_m2": -0.18, "interface_energy_with_no_reservoir_J_per_m2": 0.26, "values_are": "means over the cells", "cells_without_a_result": 0, "barrier_standard_error_eV": 0.07, "barrier_standard_error_is": "from the 0.14 eV by which such a contact's cells usually scatter", "chemical_potentials_against_the_elements_eV": {"Ge": 0.0, "Y": -0.89, "Rh": -0.89}, "cells": [{"contact_face": "(210)", "contact_strains_percent": [5.1, 1.8], "area_angstrom2": 55.8, "formula": "Ge56Rh16Y21", "electron_barrier_eV": 0.31, "hole_barrier_eV": 0.34, "interface_energy_J_per_m2": -0.41, "k_mesh": [4, 4, 1], "largest_force_eV_per_angstrom": 0.088, "relaxation_settled": true, "thickest_mixed_layer_angstrom": 3.3, "contact_atoms": 37, "contact_atoms_over_3.6_angstrom_from_the_semiconductors": 15, "structure_from_the_learned_potential": {"lattice_angstrom": [[0.0, 6.951, 0.0], [-8.027, 0.0, 0.0], [-3.125, 3.355, 37.249]], "species": ["Y", "Y", "Rh", "Rh", "Y", "Y", "Rh", "Rh", "Ge", "Ge", "Ge", "Ge", "Y", "Y", "Y", "Ge", "Ge", "Ge", "Ge", "Ge", "Ge", "Ge", "Ge", "Ge", "Ge", "Ge", "Ge", "Ge", "Ge", "Ge", "Ge", "Ge", "Ge", "Ge", "Ge", "Ge", "Ge", "Ge", "Ge", "Ge", "Ge", "Ge", "Ge", "Ge", "Ge", "Ge", "Ge", "Ge", "Ge", "Ge", "Ge", "Ge", "Ge", "Ge", "Ge", "Ge", "Ge", "Ge", "Ge", "Ge", "Ge", "Ge", "Ge", "Y", "Y", "Y", "Ge", "Ge", "Ge", "Y", "Ge", "Rh", "Rh", "Y", "Y", "Rh", "Rh", "Y", "Y", "Rh", "Rh", "Y", "Y", "Rh", "Rh", "Y", "Y", "Rh", "Rh", "Y", "Y", "Rh", "Rh"], "cartesian_positions_angstrom": [[-3.417, 1.279, -15.176], [-3.576, 4.762, -15.039], [-5.991, 6.635, -14.864], [-5.994, 2.877, -14.809], [-0.144, 1.279, -13.792], [-7.622, 4.776, -13.568], [-2.206, 6.374, -13.086], [-2.151, 3.181, -13.08], [-4.713, 6.829, -12.817], [-4.658, 2.686, -12.784], [-0.522, 6.123, -11.129], [-0.597, 3.451, -11.099], [-3.514, 4.784, -10.997], [-2.607, 1.284, -11.04], [-6.301, 1.34, -10.731], [-5.956, 3.528, -8.852], [-4.079, -0.018, -8.764], [-1.884, 3.435, -8.707], [-0.119, 6.858, -8.666], [-3.984, 4.618, -7.8], [-6.051, 1.182, -7.781], [-2.084, 1.13, -7.776], [-7.928, 4.577, -7.768], [-6.02, 1.158, -5.325], [0.0, 4.634, -5.325], [-2.007, 1.158, -5.325], [-4.013, 4.634, -5.325], [-4.013, 2.317, -4.506], [-6.02, 5.793, -4.506], [0.0, 2.317, -4.506], [-2.007, 5.793, -4.506], [-4.013, 2.317, -2.048], [-6.02, 5.793, -2.048], [0.0, 2.317, -2.048], [-2.007, 5.793, -2.048], [-2.007, 3.476, -1.229], [-4.013, 6.951, -1.229], [-6.02, 3.476, -1.229], [0.0, 6.951, -1.229], [-2.007, 3.476, 1.229], [-4.013, 6.951, 1.229], [-6.02, 3.476, 1.229], [0.0, 6.951, 1.229], [0.0, 4.634, 2.048], [-2.007, 1.158, 2.048], [-4.013, 4.634, 2.048], [-6.02, 1.158, 2.048], [0.0, 4.634, 4.506], [-2.007, 1.158, 4.506], [-4.013, 4.634, 4.506], [-6.02, 1.158, 4.506], [-6.02, 5.793, 5.325], [0.0, 2.317, 5.325], [-2.007, 5.793, 5.325], [-4.013, 2.317, 5.325], [-2.015, 5.658, 7.743], [-6.028, 5.859, 7.754], [-3.919, 2.256, 7.84], [-0.023, 2.334, 7.872], [-5.922, 3.593, 8.662], [-3.891, 6.786, 8.77], [-0.173, 6.893, 8.769], [-2.017, 3.473, 8.926], [-5.988, 1.105, 10.049], [-7.836, 4.607, 10.798], [-3.998, 4.431, 11.291], [-4.098, 1.24, 12.318], [-6.048, 6.336, 12.339], [-6.318, 2.729, 12.414], [-1.212, 1.105, 12.928], [-1.739, 4.622, 13.453], [-3.84, 6.122, 13.662], [-3.939, 3.159, 13.823], [-6.579, 4.599, 14.562], [-6.382, 1.091, 14.779], [-0.982, 2.825, 15.224], [-0.973, 6.414, 15.219], [-3.231, 1.169, 15.916], [-3.33, 4.657, 16.105], [-5.747, 2.929, 16.826], [-5.773, 6.31, 16.859], [-0.126, 1.157, 17.57], [-0.118, 4.625, 17.518], [-2.601, 2.837, 18.201], [-2.601, 6.436, 18.201], [-5.007, 1.158, 19.082], [-5.012, 4.628, 19.093], [-7.381, 2.902, 19.788], [-7.383, 6.362, 19.797], [-1.822, 1.155, 20.41], [-1.845, 4.644, 20.308], [-4.134, 2.834, 21.35], [-4.141, 6.44, 21.352]]}, "structure_relaxed_in_r2scan": {"lattice_angstrom": [[0.0, 6.951, 0.0], [-8.027, 0.0, 0.0], [-3.167, 3.315, 37.268]], "species": ["Y", "Y", "Rh", "Rh", "Y", "Y", "Rh", "Rh", "Ge", "Ge", "Ge", "Ge", "Y", "Y", "Y", "Ge", "Ge", "Ge", "Ge", "Ge", "Ge", "Ge", "Ge", "Ge", "Ge", "Ge", "Ge", "Ge", "Ge", "Ge", "Ge", "Ge", "Ge", "Ge", "Ge", "Ge", "Ge", "Ge", "Ge", "Ge", "Ge", "Ge", "Ge", "Ge", "Ge", "Ge", "Ge", "Ge", "Ge", "Ge", "Ge", "Ge", "Ge", "Ge", "Ge", "Ge", "Ge", "Ge", "Ge", "Ge", "Ge", "Ge", "Ge", "Y", "Y", "Y", "Ge", "Ge", "Ge", "Y", "Ge", "Rh", "Rh", "Y", "Y", "Rh", "Rh", "Y", "Y", "Rh", "Rh", "Y", "Y", "Rh", "Rh", "Y", "Y", "Rh", "Rh", "Y", "Y", "Rh", "Rh"], "cartesian_positions_angstrom": [[-3.41, 1.307, -15.189], [-3.588, 4.798, -15.05], [-6.007, 6.714, -14.796], [-5.998, 2.871, -14.733], [-0.183, 1.34, -13.848], [-7.663, 4.833, -13.643], [-2.141, 6.34, -13.089], [-2.096, 3.265, -13.103], [-4.634, 6.838, -12.817], [-4.589, 2.676, -12.761], [-0.52, 6.082, -11.09], [-0.628, 3.466, -11.105], [-3.563, 4.785, -10.957], [-2.612, 1.271, -11.026], [-6.283, 1.276, -10.772], [-5.969, 3.5, -8.872], [-4.104, -0.022, -8.729], [-1.912, 3.433, -8.708], [-0.129, 6.844, -8.662], [-4.015, 4.591, -7.792], [-6.068, 1.179, -7.779], [-2.096, 1.116, -7.778], [-7.942, 4.546, -7.768], [-6.02, 1.158, -5.325], [0.0, 4.634, -5.325], [-2.007, 1.158, -5.325], [-4.013, 4.634, -5.325], [-4.013, 2.317, -4.506], [-6.02, 5.793, -4.506], [0.0, 2.317, -4.506], [-2.007, 5.793, -4.506], [-4.013, 2.317, -2.048], [-6.02, 5.793, -2.048], [0.0, 2.317, -2.048], [-2.007, 5.793, -2.048], [-2.007, 3.476, -1.229], [-4.013, 6.951, -1.229], [-6.02, 3.476, -1.229], [0.0, 6.951, -1.229], [-2.007, 3.476, 1.229], [-4.013, 6.951, 1.229], [-6.02, 3.476, 1.229], [0.0, 6.951, 1.229], [0.0, 4.634, 2.048], [-2.007, 1.158, 2.048], [-4.013, 4.634, 2.048], [-6.02, 1.158, 2.048], [0.0, 4.634, 4.506], [-2.007, 1.158, 4.506], [-4.013, 4.634, 4.506], [-6.02, 1.158, 4.506], [-6.02, 5.793, 5.325], [0.0, 2.317, 5.325], [-2.007, 5.793, 5.325], [-4.013, 2.317, 5.325], [-2.004, 5.659, 7.74], [-6.008, 5.872, 7.75], [-3.918, 2.246, 7.81], [-0.004, 2.339, 7.843], [-5.906, 3.583, 8.63], [-3.877, 6.796, 8.775], [-0.147, 6.896, 8.742], [-2.008, 3.448, 8.896], [-5.977, 1.118, 10.07], [-7.807, 4.616, 10.761], [-4.021, 4.336, 11.286], [-4.095, 1.23, 12.318], [-5.996, 6.334, 12.324], [-6.373, 2.723, 12.419], [-1.192, 1.127, 12.96], [-1.75, 4.623, 13.41], [-3.836, 6.078, 13.655], [-4.002, 3.178, 13.821], [-6.573, 4.601, 14.584], [-6.383, 1.087, 14.789], [-1.032, 2.892, 15.237], [-1.023, 6.385, 15.214], [-3.246, 1.174, 15.951], [-3.347, 4.664, 16.121], [-5.743, 2.906, 16.873], [-5.752, 6.34, 16.911], [-0.131, 1.159, 17.598], [-0.122, 4.63, 17.536], [-2.608, 2.844, 18.224], [-2.611, 6.437, 18.227], [-5.018, 1.155, 19.121], [-5.014, 4.633, 19.119], [-7.395, 2.898, 19.806], [-7.404, 6.366, 19.807], [-1.828, 1.157, 20.45], [-1.841, 4.648, 20.33], [-4.14, 2.837, 21.326], [-4.153, 6.432, 21.329]]}}, {"contact_face": "(110)", "contact_strains_percent": [1.8, -3.1], "area_angstrom2": 97.6, "formula": "Ge116Rh31Y36", "electron_barrier_eV": 0.43, "hole_barrier_eV": 0.22, "interface_energy_J_per_m2": -0.1, "k_mesh": [4, 2, 1], "largest_force_eV_per_angstrom": 0.06, "relaxation_settled": true, "thickest_mixed_layer_angstrom": 0.5, "contact_atoms": 67, "contact_atoms_over_3.6_angstrom_from_the_semiconductors": 34, "structure_from_the_learned_potential": {"lattice_angstrom": [[0.0, 6.951, 0.0], [-14.047, -3.476, 0.0], [-6.597, -4.379, 40.988]], "species": ["Y", "Y", "Y", "Y", "Y", "Y", "Rh", "Rh", "Rh", "Rh", "Rh", "Rh", "Rh", "Rh", "Rh", "Rh", "Ge", "Ge", "Y", "Y", "Y", "Y", "Y", "Y", "Ge", "Ge", "Ge", "Ge", "Ge", "Ge", "Ge", "Ge", "Ge", "Ge", "Ge", "Ge", "Ge", "Ge", "Ge", "Ge", "Ge", "Ge", "Ge", "Ge", "Ge", "Ge", "Ge", "Ge", "Ge", "Ge", "Ge", "Ge", "Ge", "Ge", "Ge", "Ge", "Ge", "Ge", "Ge", "Ge", "Ge", "Ge", "Ge", "Ge", "Ge", "Ge", "Ge", "Ge", "Ge", "Ge", "Ge", "Ge", "Ge", "Ge", "Ge", "Ge", "Ge", "Ge", "Ge", "Ge", "Ge", "Ge", "Ge", "Ge", "Ge", "Ge", "Ge", "Ge", "Ge", "Ge", "Ge", "Ge", "Ge", "Ge", "Ge", "Ge", "Ge", "Ge", "Ge", "Ge", "Ge", "Ge", "Ge", "Ge", "Ge", "Ge", "Ge", "Ge", "Ge", "Ge", "Ge", "Ge", "Ge", "Ge", "Ge", "Ge", "Ge", "Ge", "Ge", "Ge", "Ge", "Ge", "Ge", "Ge", "Ge", "Ge", "Ge", "Ge", "Ge", "Ge", "Ge", "Ge", "Ge", "Ge", "Ge", "Ge", "Y", "Y", "Y", "Y", "Y", "Y", "Ge", "Rh", "Rh", "Ge", "Rh", "Rh", "Rh", "Rh", "Rh", "Rh", "Rh", "Y", "Y", "Y", "Y", "Y", "Y", "Y", "Y", "Y", "Y", "Y", "Y", "Rh", "Rh", "Rh", "Rh", "Rh", "Rh", "Y", "Y", "Y", "Y", "Y", "Y", "Rh", "Rh", "Rh", "Rh", "Rh", "Rh"], "cartesian_positions_angstrom": [[-1.676, 0.423, -16.894], [-6.327, 0.422, -16.902], [-6.331, 3.964, -16.9], [-1.67, 3.963, -16.892], [-11.01, 0.462, -16.826], [-11.017, 3.939, -16.826], [-8.666, -1.28, -16.783], [-13.376, 2.195, -16.768], [-4.003, 5.667, -16.796], [-4.005, 2.193, -16.723], [-8.642, 2.195, -16.698], [-13.4, -1.28, -16.682], [-1.635, 5.672, -14.591], [-6.371, -1.28, -14.594], [-11.044, -1.275, -14.548], [-10.994, 2.201, -14.548], [-1.641, 2.193, -14.575], [-6.352, 2.193, -14.588], [-4.0, 3.998, -14.246], [-8.741, 3.96, -14.24], [-13.296, 0.485, -14.236], [-13.325, -3.04, -14.232], [-8.713, 0.436, -14.229], [-4.0, 0.407, -14.216], [-1.935, 5.717, -12.135], [-6.065, -1.236, -12.138], [-10.213, -1.253, -12.107], [-11.83, 2.225, -12.108], [-7.909, 2.25, -11.906], [-0.097, 2.247, -11.905], [-4.002, 2.254, -11.847], [-8.075, -0.107, -11.126], [-13.97, 3.368, -11.125], [-4.0, -0.113, -11.106], [-9.957, 3.432, -11.066], [-12.09, -0.045, -11.07], [-2.029, 3.466, -11.022], [-5.976, 3.466, -11.024], [-8.04, -0.007, -8.652], [-14.02, 3.469, -8.652], [-4.007, -0.018, -8.641], [-10.021, 3.49, -8.611], [-12.04, 0.014, -8.613], [-1.998, 3.494, -8.584], [-6.014, 3.494, -8.585], [-1.993, 1.157, -7.809], [-6.021, 1.157, -7.809], [-12.033, -2.306, -7.792], [-10.028, 1.169, -7.792], [-14.036, 1.169, -7.777], [-8.025, 4.644, -7.777], [-4.007, 4.634, -7.768], [-8.027, 4.634, -5.325], [-4.013, 4.634, -5.325], [-6.02, 1.158, -5.325], [0.0, 4.634, -5.325], [-2.007, 1.158, -5.325], [-10.033, 1.158, -5.325], [-12.04, -2.317, -5.325], [-6.02, -1.158, -4.506], [-2.007, 5.793, -4.506], [-4.013, 2.317, -4.506], [-12.04, 2.317, -4.506], [0.0, 2.317, -4.506], [-8.027, 2.317, -4.506], [-10.033, -1.158, -4.506], [-6.02, -1.158, -2.048], [-2.007, 5.793, -2.048], [-4.013, 2.317, -2.048], [-12.04, 2.317, -2.048], [0.0, 2.317, -2.048], [-8.027, 2.317, -2.048], [-10.033, -1.158, -2.048], [-4.013, 0.0, -1.229], [0.0, 6.951, -1.229], [-2.007, 3.476, -1.229], [-10.033, 3.476, -1.229], [-12.04, 0.0, -1.229], [-6.02, 3.476, -1.229], [-8.027, 0.0, -1.229], [-4.013, 0.0, 1.229], [0.0, 6.951, 1.229], [-2.007, 3.476, 1.229], [-10.033, 3.476, 1.229], [-12.04, 0.0, 1.229], [-6.02, 3.476, 1.229], [-8.027, 0.0, 1.229], [-2.007, 1.158, 2.048], [-12.04, -2.317, 2.048], [0.0, 4.634, 2.048], [-8.027, 4.634, 2.048], [-10.033, 1.158, 2.048], [-4.013, 4.634, 2.048], [-6.02, 1.158, 2.048], [-2.007, 1.158, 4.506], [-12.04, -2.317, 4.506], [0.0, 4.634, 4.506], [-8.027, 4.634, 4.506], [-10.033, 1.158, 4.506], [-4.013, 4.634, 4.506], [-6.02, 1.158, 4.506], [0.0, 2.317, 5.325], [-10.033, -1.158, 5.325], [-12.04, 2.317, 5.325], [-6.02, -1.158, 5.325], [-8.027, 2.317, 5.325], [-2.007, 5.793, 5.325], [-4.013, 2.317, 5.325], [-8.03, 2.315, 7.776], [-12.044, 2.316, 7.777], [-4.021, 2.315, 7.78], [-14.05, -1.17, 7.784], [-2.018, 5.779, 7.794], [-10.029, -1.168, 7.802], [-6.024, -1.16, 7.816], [-6.029, 3.46, 8.61], [-14.053, 3.463, 8.602], [-12.048, 0.002, 8.601], [-2.014, 3.456, 8.605], [-10.034, 3.456, 8.604], [-4.008, 0.014, 8.648], [-8.034, 0.018, 8.653], [-6.057, 3.49, 11.057], [-14.003, -3.386, 11.056], [-10.028, 3.492, 11.056], [-12.053, 0.055, 11.058], [-2.056, 3.51, 11.058], [-3.983, 0.111, 11.121], [-8.051, 0.101, 11.126], [-4.08, 4.698, 11.885], [-8.04, 4.689, 11.908], [-0.082, 4.71, 11.932], [-11.963, -2.256, 11.962], [-1.876, 1.243, 12.128], [-6.007, 1.225, 12.158], [-10.138, 1.228, 12.161], [-3.592, -0.403, 14.23], [-3.591, 2.959, 14.252], [-12.817, -0.473, 14.228], [-12.878, 3.038, 14.242], [-8.22, -0.403, 14.261], [-8.226, 2.962, 14.312], [-1.182, 4.736, 14.47], [-1.173, 1.295, 14.553], [-5.96, 1.283, 14.628], [-5.9, 4.772, 14.69], [-10.61, 1.28, 14.607], [-3.611, 4.76, 16.72], [-8.173, 4.761, 16.719], [-12.937, 1.287, 16.701], [-12.946, -2.19, 16.724], [-3.573, 1.287, 16.782], [-8.264, 1.289, 16.812], [-1.242, 6.522, 16.843], [-1.235, 2.993, 16.848], [-10.58, 3.049, 16.841], [-10.569, -0.471, 16.84], [-5.897, 2.987, 16.966], [-5.899, -0.408, 16.968], [-12.94, 3.022, 19.235], [-3.551, -0.454, 19.294], [-8.259, -0.452, 19.287], [-12.939, -0.446, 19.236], [-3.551, 3.032, 19.294], [-8.26, 3.032, 19.285], [-10.596, 1.289, 19.234], [-1.228, 4.765, 19.262], [-5.904, 4.765, 19.36], [-10.605, -2.187, 19.259], [-1.24, 1.286, 19.309], [-5.908, 1.29, 19.382], [-1.228, 6.506, 21.73], [-5.899, -0.452, 21.756], [-10.605, -0.45, 21.699], [-1.229, 3.027, 21.73], [-5.9, 3.035, 21.755], [-10.605, 3.031, 21.697], [-12.937, 1.29, 21.631], [-3.558, 4.767, 21.714], [-8.264, 4.766, 21.706], [-12.944, -2.186, 21.681], [-3.569, 1.291, 21.723], [-8.263, 1.29, 21.666]]}, "structure_relaxed_in_r2scan": {"lattice_angstrom": [[0.0, 6.951, 0.0], [-14.047, -3.476, 0.0], [-6.595, -4.379, 40.95]], "species": ["Y", "Y", "Y", "Y", "Y", "Y", "Rh", "Rh", "Rh", "Rh", "Rh", "Rh", "Rh", "Rh", "Rh", "Rh", "Ge", "Ge", "Y", "Y", "Y", "Y", "Y", "Y", "Ge", "Ge", "Ge", "Ge", "Ge", "Ge", "Ge", "Ge", "Ge", "Ge", "Ge", "Ge", "Ge", "Ge", "Ge", "Ge", "Ge", "Ge", "Ge", "Ge", "Ge", "Ge", "Ge", "Ge", "Ge", "Ge", "Ge", "Ge", "Ge", "Ge", "Ge", "Ge", "Ge", "Ge", "Ge", "Ge", "Ge", "Ge", "Ge", "Ge", "Ge", "Ge", "Ge", "Ge", "Ge", "Ge", "Ge", "Ge", "Ge", "Ge", "Ge", "Ge", "Ge", "Ge", "Ge", "Ge", "Ge", "Ge", "Ge", "Ge", "Ge", "Ge", "Ge", "Ge", "Ge", "Ge", "Ge", "Ge", "Ge", "Ge", "Ge", "Ge", "Ge", "Ge", "Ge", "Ge", "Ge", "Ge", "Ge", "Ge", "Ge", "Ge", "Ge", "Ge", "Ge", "Ge", "Ge", "Ge", "Ge", "Ge", "Ge", "Ge", "Ge", "Ge", "Ge", "Ge", "Ge", "Ge", "Ge", "Ge", "Ge", "Ge", "Ge", "Ge", "Ge", "Ge", "Ge", "Ge", "Ge", "Ge", "Ge", "Ge", "Y", "Y", "Y", "Y", "Y", "Y", "Ge", "Rh", "Rh", "Ge", "Rh", "Rh", "Rh", "Rh", "Rh", "Rh", "Rh", "Y", "Y", "Y", "Y", "Y", "Y", "Y", "Y", "Y", "Y", "Y", "Y", "Rh", "Rh", "Rh", "Rh", "Rh", "Rh", "Y", "Y", "Y", "Y", "Y", "Y", "Rh", "Rh", "Rh", "Rh", "Rh", "Rh"], "cartesian_positions_angstrom": [[-1.698, 0.423, -16.821], [-6.321, 0.427, -16.833], [-6.332, 3.957, -16.842], [-1.684, 3.953, -16.838], [-11.006, 0.462, -16.777], [-11.017, 3.933, -16.78], [-8.653, -1.279, -16.781], [-13.392, 2.194, -16.748], [-4.01, 5.665, -16.796], [-4.015, 2.19, -16.753], [-8.644, 2.196, -16.691], [-13.398, -1.284, -16.682], [-1.623, 5.642, -14.581], [-6.386, -1.301, -14.58], [-11.058, -1.272, -14.52], [-10.976, 2.206, -14.52], [-1.632, 2.216, -14.5], [-6.358, 2.212, -14.511], [-4.002, 3.995, -14.21], [-8.728, 3.957, -14.206], [-13.308, 0.487, -14.205], [-13.357, -3.042, -14.206], [-8.681, 0.438, -14.201], [-3.998, 0.409, -14.174], [-1.933, 5.731, -12.143], [-6.074, -1.221, -12.14], [-10.221, -1.243, -12.101], [-11.827, 2.234, -12.103], [-7.895, 2.252, -11.89], [-0.118, 2.25, -11.896], [-4.01, 2.259, -11.821], [-8.08, -0.111, -11.115], [-13.973, 3.363, -11.117], [-4.004, -0.113, -11.094], [-9.956, 3.432, -11.064], [-12.097, -0.044, -11.071], [-2.041, 3.482, -11.029], [-5.973, 3.481, -11.023], [-8.044, 0.0, -8.632], [-14.02, 3.478, -8.632], [-4.009, -0.007, -8.617], [-10.011, 3.498, -8.599], [-12.056, 0.022, -8.603], [-2.007, 3.5, -8.58], [-6.011, 3.5, -8.577], [-1.994, 1.161, -7.814], [-6.024, 1.16, -7.813], [-12.028, -2.305, -7.796], [-10.037, 1.17, -7.798], [-14.047, 1.17, -7.778], [-8.018, 4.644, -7.776], [-4.008, 4.638, -7.769], [-8.027, 4.634, -5.325], [-4.013, 4.634, -5.325], [-6.02, 1.158, -5.325], [0.0, 4.634, -5.325], [-2.007, 1.158, -5.325], [-10.033, 1.158, -5.325], [-12.04, -2.317, -5.325], [-6.02, -1.158, -4.506], [-2.007, 5.793, -4.506], [-4.013, 2.317, -4.506], [-12.04, 2.317, -4.506], [0.0, 2.317, -4.506], [-8.027, 2.317, -4.506], [-10.033, -1.158, -4.506], [-6.02, -1.158, -2.048], [-2.007, 5.793, -2.048], [-4.013, 2.317, -2.048], [-12.04, 2.317, -2.048], [0.0, 2.317, -2.048], [-8.027, 2.317, -2.048], [-10.033, -1.158, -2.048], [-4.013, 0.0, -1.229], [0.0, 6.951, -1.229], [-2.007, 3.476, -1.229], [-10.033, 3.476, -1.229], [-12.04, 0.0, -1.229], [-6.02, 3.476, -1.229], [-8.027, 0.0, -1.229], [-4.013, 0.0, 1.229], [0.0, 6.951, 1.229], [-2.007, 3.476, 1.229], [-10.033, 3.476, 1.229], [-12.04, 0.0, 1.229], [-6.02, 3.476, 1.229], [-8.027, 0.0, 1.229], [-2.007, 1.158, 2.048], [-12.04, -2.317, 2.048], [0.0, 4.634, 2.048], [-8.027, 4.634, 2.048], [-10.033, 1.158, 2.048], [-4.013, 4.634, 2.048], [-6.02, 1.158, 2.048], [-2.007, 1.158, 4.506], [-12.04, -2.317, 4.506], [0.0, 4.634, 4.506], [-8.027, 4.634, 4.506], [-10.033, 1.158, 4.506], [-4.013, 4.634, 4.506], [-6.02, 1.158, 4.506], [0.0, 2.317, 5.325], [-10.033, -1.158, 5.325], [-12.04, 2.317, 5.325], [-6.02, -1.158, 5.325], [-8.027, 2.317, 5.325], [-2.007, 5.793, 5.325], [-4.013, 2.317, 5.325], [-8.03, 2.318, 7.779], [-12.04, 2.311, 7.775], [-4.027, 2.314, 7.782], [-14.056, -1.169, 7.783], [-2.015, 5.781, 7.796], [-10.034, -1.167, 7.81], [-6.021, -1.163, 7.823], [-6.029, 3.453, 8.617], [-14.046, 3.455, 8.582], [-12.057, -0.003, 8.594], [-2.02, 3.45, 8.586], [-10.036, 3.447, 8.6], [-4.004, 0.006, 8.633], [-8.031, 0.012, 8.634], [-6.044, 3.478, 11.078], [-13.996, -3.389, 11.037], [-10.018, 3.489, 11.057], [-12.048, 0.057, 11.063], [-2.06, 3.484, 11.042], [-3.971, 0.112, 11.119], [-8.038, 0.099, 11.115], [-4.057, 4.692, 11.871], [-8.03, 4.686, 11.889], [-0.1, 4.697, 11.912], [-11.958, -2.267, 11.942], [-1.848, 1.227, 12.126], [-5.99, 1.21, 12.172], [-10.125, 1.216, 12.159], [-3.597, -0.418, 14.2], [-3.583, 2.955, 14.224], [-12.826, -0.497, 14.187], [-12.932, 3.058, 14.189], [-8.142, -0.408, 14.216], [-8.192, 2.987, 14.277], [-1.148, 4.703, 14.379], [-1.152, 1.315, 14.544], [-5.949, 1.325, 14.636], [-5.878, 4.743, 14.643], [-10.604, 1.29, 14.585], [-3.649, 4.762, 16.744], [-8.176, 4.768, 16.766], [-12.928, 1.29, 16.68], [-12.952, -2.184, 16.732], [-3.578, 1.291, 16.794], [-8.244, 1.294, 16.802], [-1.266, 6.51, 16.768], [-1.246, 3.01, 16.792], [-10.585, 3.058, 16.802], [-10.558, -0.463, 16.796], [-5.899, 2.996, 16.948], [-5.895, -0.402, 16.923], [-12.96, 3.027, 19.195], [-3.555, -0.451, 19.289], [-8.255, -0.444, 19.268], [-12.95, -0.445, 19.199], [-3.556, 3.029, 19.293], [-8.262, 3.028, 19.269], [-10.609, 1.293, 19.213], [-1.237, 4.765, 19.252], [-5.911, 4.769, 19.366], [-10.605, -2.182, 19.236], [-1.242, 1.288, 19.272], [-5.906, 1.289, 19.378], [-1.22, 6.505, 21.727], [-5.909, -0.448, 21.763], [-10.612, -0.445, 21.68], [-1.224, 3.026, 21.726], [-5.917, 3.028, 21.766], [-10.615, 3.027, 21.677], [-12.939, 1.292, 21.623], [-3.564, 4.766, 21.717], [-8.27, 4.764, 21.689], [-12.943, -2.184, 21.653], [-3.567, 1.29, 21.723], [-8.273, 1.292, 21.666]]}}, {"contact_face": "(110)", "contact_strains_percent": [3.9, 1.8], "area_angstrom2": 69.7, "formula": "Ge84Rh20Y24", "electron_barrier_eV": 0.38, "hole_barrier_eV": 0.28, "interface_energy_J_per_m2": -0.08, "k_mesh": [4, 4, 1], "largest_force_eV_per_angstrom": 0.075, "relaxation_settled": true, "thickest_mixed_layer_angstrom": 0.2, "contact_atoms": 44, "contact_atoms_over_3.6_angstrom_from_the_semiconductors": 18, "structure_from_the_learned_potential": {"lattice_angstrom": [[0.0, 6.951, 0.0], [-10.033, -3.476, 0.0], [-3.157, -4.355, 40.561]], "species": ["Y", "Y", "Y", "Y", "Rh", "Rh", "Rh", "Rh", "Rh", "Rh", "Ge", "Ge", "Y", "Y", "Y", "Y", "Ge", "Ge", "Ge", "Ge", "Ge", "Ge", "Ge", "Ge", "Ge", "Ge", "Ge", "Ge", "Ge", "Ge", "Ge", "Ge", "Ge", "Ge", "Ge", "Ge", "Ge", "Ge", "Ge", "Ge", "Ge", "Ge", "Ge", "Ge", "Ge", "Ge", "Ge", "Ge", "Ge", "Ge", "Ge", "Ge", "Ge", "Ge", "Ge", "Ge", "Ge", "Ge", "Ge", "Ge", "Ge", "Ge", "Ge", "Ge", "Ge", "Ge", "Ge", "Ge", "Ge", "Ge", "Ge", "Ge", "Ge", "Ge", "Ge", "Ge", "Ge", "Ge", "Ge", "Ge", "Ge", "Ge", "Ge", "Ge", "Ge", "Ge", "Ge", "Ge", "Ge", "Ge", "Ge", "Ge", "Ge", "Ge", "Ge", "Ge", "Y", "Y", "Y", "Y", "Ge", "Ge", "Rh", "Rh", "Rh", "Rh", "Rh", "Rh", "Y", "Y", "Y", "Y", "Y", "Y", "Y", "Y", "Rh", "Rh", "Rh", "Rh", "Y", "Y", "Y", "Y", "Rh", "Rh", "Rh", "Rh"], "cartesian_positions_angstrom": [[-1.658, 3.954, -16.834], [-1.671, 0.403, -16.828], [-6.692, 3.957, -16.794], [-6.678, 0.412, -16.782], [-4.134, 2.18, -16.653], [-4.176, -1.292, -16.682], [-9.218, -1.301, -16.619], [-9.166, 2.175, -16.619], [-1.651, 5.646, -14.575], [-6.759, -1.302, -14.555], [-1.708, 2.193, -14.495], [-6.768, 2.209, -14.422], [-4.195, 3.968, -14.324], [-4.184, 0.422, -14.28], [-9.21, 0.429, -14.274], [-9.284, -3.036, -14.265], [-6.074, -1.244, -12.156], [-1.977, 5.707, -12.138], [-7.928, 2.244, -11.952], [-0.089, 2.25, -11.915], [-3.962, 2.25, -11.889], [-4.011, -0.115, -11.126], [-8.017, -0.09, -11.097], [-0.011, 6.863, -11.093], [-5.966, 3.455, -11.064], [-2.019, 3.471, -11.013], [-4.014, -0.014, -8.653], [-8.017, 0.007, -8.628], [-10.022, 3.475, -8.625], [-6.014, 3.492, -8.61], [-2.0, 3.492, -8.577], [-2.008, 1.158, -7.802], [-6.009, 1.168, -7.8], [-8.021, -2.306, -7.788], [-10.019, 1.163, -7.781], [-4.013, 4.639, -7.775], [-8.027, -2.317, -5.325], [-4.013, 4.634, -5.325], [-6.02, 1.158, -5.325], [0.0, 4.634, -5.325], [-2.007, 1.158, -5.325], [-6.02, -1.158, -4.506], [-2.007, 5.793, -4.506], [-4.013, 2.317, -4.506], [-8.027, 2.317, -4.506], [0.0, 2.317, -4.506], [-6.02, -1.158, -2.048], [-2.007, 5.793, -2.048], [-4.013, 2.317, -2.048], [-8.027, 2.317, -2.048], [0.0, 2.317, -2.048], [-4.013, 0.0, -1.229], [0.0, 6.951, -1.229], [-2.007, 3.476, -1.229], [-6.02, 3.476, -1.229], [-8.027, 0.0, -1.229], [-4.013, 0.0, 1.229], [0.0, 6.951, 1.229], [-2.007, 3.476, 1.229], [-6.02, 3.476, 1.229], [-8.027, 0.0, 1.229], [-2.007, 1.158, 2.048], [-8.027, -2.317, 2.048], [0.0, 4.634, 2.048], [-4.013, 4.634, 2.048], [-6.02, 1.158, 2.048], [-2.007, 1.158, 4.506], [-8.027, -2.317, 4.506], [0.0, 4.634, 4.506], [-4.013, 4.634, 4.506], [-6.02, 1.158, 4.506], [0.0, 2.317, 5.325], [-6.02, -1.158, 5.325], [-8.027, 2.317, 5.325], [-2.007, 5.793, 5.325], [-4.013, 2.317, 5.325], [-10.033, -1.164, 7.776], [-4.028, 2.314, 7.781], [-6.026, -1.17, 7.789], [-8.037, 2.306, 7.8], [-2.004, 5.794, 7.804], [-2.011, 3.459, 8.575], [-8.033, -0.017, 8.613], [-4.025, 0.003, 8.624], [-6.03, 3.468, 8.626], [-10.03, 3.489, 8.654], [-1.997, 3.479, 11.01], [-8.081, 0.022, 11.069], [-3.995, 0.089, 11.093], [-6.028, 3.567, 11.096], [-10.03, -3.361, 11.131], [-0.06, 4.698, 11.893], [-3.929, 4.698, 11.907], [-6.114, 1.231, 11.951], [-2.029, 1.246, 12.14], [-7.962, -2.23, 12.162], [-4.696, -0.44, 14.261], [-9.814, 3.06, 14.278], [-4.772, 3.052, 14.281], [-9.794, -0.488, 14.329], [-7.212, 1.266, 14.407], [-2.238, 4.753, 14.509], [-7.236, -2.172, 14.552], [-2.313, 1.316, 14.577], [-4.784, 4.776, 16.624], [-4.834, 1.299, 16.624], [-9.878, 1.293, 16.659], [-9.826, -2.183, 16.684], [-7.319, 3.062, 16.774], [-7.301, -0.48, 16.788], [-2.293, -0.401, 16.833], [-2.304, 2.998, 16.846], [-4.814, -0.438, 19.085], [-9.82, -0.437, 19.098], [-4.823, 3.038, 19.082], [-9.82, 3.033, 19.097], [-2.327, 4.777, 19.14], [-7.329, -2.182, 19.144], [-2.302, 1.295, 19.182], [-7.317, 1.299, 19.094], [-7.329, -0.44, 21.465], [-2.307, 3.038, 21.48], [-7.331, 3.041, 21.466], [-2.298, -0.439, 21.483], [-4.806, 4.774, 21.426], [-9.845, -2.177, 21.465], [-4.827, 1.301, 21.388], [-9.832, 1.302, 21.414]]}, "structure_relaxed_in_r2scan": {"lattice_angstrom": [[0.0, 6.951, 0.0], [-10.033, -3.476, 0.0], [-3.217, -4.311, 40.42]], "species": ["Y", "Y", "Y", "Y", "Rh", "Rh", "Rh", "Rh", "Rh", "Rh", "Ge", "Ge", "Y", "Y", "Y", "Y", "Ge", "Ge", "Ge", "Ge", "Ge", "Ge", "Ge", "Ge", "Ge", "Ge", "Ge", "Ge", "Ge", "Ge", "Ge", "Ge", "Ge", "Ge", "Ge", "Ge", "Ge", "Ge", "Ge", "Ge", "Ge", "Ge", "Ge", "Ge", "Ge", "Ge", "Ge", "Ge", "Ge", "Ge", "Ge", "Ge", "Ge", "Ge", "Ge", "Ge", "Ge", "Ge", "Ge", "Ge", "Ge", "Ge", "Ge", "Ge", "Ge", "Ge", "Ge", "Ge", "Ge", "Ge", "Ge", "Ge", "Ge", "Ge", "Ge", "Ge", "Ge", "Ge", "Ge", "Ge", "Ge", "Ge", "Ge", "Ge", "Ge", "Ge", "Ge", "Ge", "Ge", "Ge", "Ge", "Ge", "Ge", "Ge", "Ge", "Ge", "Y", "Y", "Y", "Y", "Ge", "Ge", "Rh", "Rh", "Rh", "Rh", "Rh", "Rh", "Y", "Y", "Y", "Y", "Y", "Y", "Y", "Y", "Rh", "Rh", "Rh", "Rh", "Y", "Y", "Y", "Y", "Rh", "Rh", "Rh", "Rh"], "cartesian_positions_angstrom": [[-1.605, 3.891, -16.788], [-1.669, 0.39, -16.644], [-6.667, 3.89, -16.764], [-6.579, 0.389, -16.601], [-4.123, 2.169, -16.648], [-4.123, -1.318, -16.645], [-9.168, -1.344, -16.58], [-9.158, 2.138, -16.592], [-1.547, 5.444, -14.526], [-6.821, -1.508, -14.508], [-1.516, 2.38, -14.328], [-6.74, 2.391, -14.286], [-4.128, 3.978, -14.302], [-4.07, 0.473, -14.176], [-8.968, 0.388, -14.195], [-9.354, -3.1, -14.186], [-6.101, -1.214, -12.175], [-2.011, 5.733, -12.156], [-7.924, 2.296, -11.916], [-0.166, 2.295, -11.906], [-4.039, 2.304, -11.842], [-4.047, -0.082, -11.111], [-8.041, -0.067, -11.102], [-0.052, 6.885, -11.092], [-5.993, 3.517, -11.008], [-2.085, 3.513, -10.997], [-4.03, 0.005, -8.63], [-8.049, 0.019, -8.619], [-10.033, 3.494, -8.613], [-6.029, 3.51, -8.567], [-2.021, 3.507, -8.562], [-2.019, 1.168, -7.804], [-6.03, 1.171, -7.802], [-8.035, -2.297, -7.782], [-10.041, 1.176, -7.782], [-4.023, 4.652, -7.766], [-8.027, -2.317, -5.325], [-4.013, 4.634, -5.325], [-6.02, 1.158, -5.325], [0.0, 4.634, -5.325], [-2.007, 1.158, -5.325], [-6.02, -1.158, -4.506], [-2.007, 5.793, -4.506], [-4.013, 2.317, -4.506], [-8.027, 2.317, -4.506], [0.0, 2.317, -4.506], [-6.02, -1.158, -2.048], [-2.007, 5.793, -2.048], [-4.013, 2.317, -2.048], [-8.027, 2.317, -2.048], [0.0, 2.317, -2.048], [-4.013, 0.0, -1.229], [0.0, 6.951, -1.229], [-2.007, 3.476, -1.229], [-6.02, 3.476, -1.229], [-8.027, 0.0, -1.229], [-4.013, 0.0, 1.229], [0.0, 6.951, 1.229], [-2.007, 3.476, 1.229], [-6.02, 3.476, 1.229], [-8.027, 0.0, 1.229], [-2.007, 1.158, 2.048], [-8.027, -2.317, 2.048], [0.0, 4.634, 2.048], [-4.013, 4.634, 2.048], [-6.02, 1.158, 2.048], [-2.007, 1.158, 4.506], [-8.027, -2.317, 4.506], [0.0, 4.634, 4.506], [-4.013, 4.634, 4.506], [-6.02, 1.158, 4.506], [0.0, 2.317, 5.325], [-6.02, -1.158, 5.325], [-8.027, 2.317, 5.325], [-2.007, 5.793, 5.325], [-4.013, 2.317, 5.325], [-10.016, -1.178, 7.769], [-3.998, 2.3, 7.784], [-6.005, -1.179, 7.786], [-8.01, 2.302, 7.804], [-1.985, 5.783, 7.807], [-1.984, 3.443, 8.568], [-8.01, -0.035, 8.578], [-4.005, -0.018, 8.618], [-5.991, 3.455, 8.624], [-10.006, 3.47, 8.638], [-1.914, 3.435, 11.004], [-8.035, -0.045, 11.024], [-3.938, 0.059, 11.097], [-5.984, 3.536, 11.108], [-9.979, -3.398, 11.122], [0.038, 4.643, 11.856], [-3.832, 4.651, 11.911], [-6.095, 1.174, 11.928], [-1.979, 1.216, 12.167], [-7.918, -2.268, 12.189], [-4.609, -0.378, 14.195], [-9.934, 3.002, 14.189], [-5.012, 3.09, 14.211], [-9.848, -0.504, 14.322], [-7.229, 1.072, 14.299], [-2.421, 4.558, 14.358], [-7.158, -1.97, 14.517], [-2.384, 1.518, 14.544], [-4.816, 4.813, 16.598], [-4.828, 1.332, 16.607], [-9.875, 1.3, 16.667], [-9.867, -2.164, 16.665], [-7.411, 3.08, 16.61], [-7.314, -0.424, 16.778], [-2.286, -0.394, 16.668], [-2.349, 3.054, 16.82], [-4.789, -0.423, 19.025], [-9.861, -0.427, 19.071], [-4.888, 3.059, 18.991], [-9.855, 3.05, 19.034], [-2.333, 4.812, 19.09], [-7.351, -2.181, 19.058], [-2.339, 1.29, 19.1], [-7.342, 1.342, 19.058], [-7.337, -0.422, 21.369], [-2.382, 3.05, 21.415], [-7.347, 3.052, 21.405], [-2.286, -0.432, 21.45], [-4.838, 4.768, 21.356], [-9.86, -2.19, 21.379], [-4.832, 1.336, 21.346], [-9.852, 1.332, 21.378]]}}, {"contact_face": "(100)", "contact_strains_percent": [5.5, -2.9], "area_angstrom2": 83.7, "formula": "Ge91Rh28Y32", "electron_barrier_eV": 0.42, "hole_barrier_eV": 0.23, "interface_energy_J_per_m2": -0.14, "rough_electron_barriers_at_the_semiconductors_upper_and_lower_faces_from_the_field_in_its_middle_eV": [0.49, 0.36], "depth_of_the_deepest_atom_whose_bonding_differs_from_the_bulks_angstrom": 4.0, "k_mesh": [4, 4, 1], "largest_force_eV_per_angstrom": 0.061, "relaxation_settled": true, "thickest_mixed_layer_angstrom": 2.4, "contact_atoms": 60, "contact_atoms_over_3.6_angstrom_from_the_semiconductors": 30, "structure_from_the_learned_potential": {"lattice_angstrom": [[-8.027, 0.0, 0.0], [2.007, -10.427, 0.0], [-3.262, 1.79, 39.65]], "species": ["Rh", "Rh", "Rh", "Rh", "Rh", "Rh", "Rh", "Ge", "Y", "Y", "Y", "Y", "Y", "Y", "Ge", "Ge", "Ge", "Ge", "Ge", "Ge", "Ge", "Ge", "Ge", "Ge", "Ge", "Ge", "Ge", "Ge", "Ge", "Ge", "Ge", "Ge", "Ge", "Ge", "Ge", "Ge", "Ge", "Ge", "Ge", "Ge", "Ge", "Ge", "Ge", "Ge", "Ge", "Ge", "Ge", "Ge", "Ge", "Ge", "Ge", "Ge", "Ge", "Ge", "Ge", "Ge", "Ge", "Ge", "Ge", "Ge", "Ge", "Ge", "Ge", "Ge", "Ge", "Ge", "Ge", "Ge", "Ge", "Ge", "Ge", "Ge", "Ge", "Ge", "Ge", "Ge", "Ge", "Ge", "Ge", "Ge", "Ge", "Ge", "Ge", "Ge", "Ge", "Ge", "Ge", "Ge", "Ge", "Ge", "Ge", "Ge", "Ge", "Ge", "Ge", "Ge", "Ge", "Ge", "Y", "Rh", "Ge", "Y", "Y", "Y", "Y", "Ge", "Ge", "Ge", "Ge", "Ge", "Rh", "Rh", "Rh", "Rh", "Rh", "Rh", "Y", "Y", "Y", "Y", "Y", "Y", "Y", "Rh", "Rh", "Rh", "Rh", "Rh", "Rh", "Rh", "Y", "Y", "Y", "Y", "Y", "Y", "Y", "Rh", "Rh", "Rh", "Rh", "Rh", "Rh", "Rh", "Y", "Y", "Y", "Y", "Y", "Y", "Y"], "cartesian_positions_angstrom": [[-3.417, -4.622, -16.118], [-1.8, -7.439, -16.067], [-5.129, -1.658, -16.015], [-6.592, -5.916, -16.011], [-0.1, -10.375, -15.978], [-0.358, -2.937, -15.993], [-4.809, -8.955, -15.964], [-0.968, -5.186, -14.89], [-2.45, -10.007, -14.339], [-7.901, -0.506, -14.308], [-2.689, -2.75, -14.295], [0.361, -7.793, -14.278], [-3.978, -6.729, -14.242], [-6.191, -3.726, -14.251], [-0.1, -4.707, -12.092], [-1.946, -8.098, -12.045], [-5.95, -1.213, -12.061], [-4.045, -4.577, -12.051], [-1.936, -1.042, -12.002], [-5.847, -8.144, -12.006], [0.079, -6.985, -11.097], [-2.021, -3.429, -11.117], [-6.071, -3.509, -11.073], [-1.977, -10.415, -11.06], [-3.912, -6.9, -11.053], [-7.908, 0.002, -11.026], [0.013, -6.966, -8.635], [-2.018, -3.471, -8.647], [-6.044, -3.481, -8.615], [-4.015, -0.008, -8.605], [-3.988, -6.933, -8.6], [-8.011, -0.006, -8.583], [-4.024, -2.328, -7.794], [-6.019, -5.797, -7.793], [-1.98, -5.781, -7.792], [0.003, -9.276, -7.789], [-0.017, -2.325, -7.784], [-4.002, -9.261, -7.784], [0.0, -2.317, -5.325], [0.0, -9.268, -5.325], [-4.013, -2.317, -5.325], [-4.013, -9.268, -5.325], [-6.02, -5.793, -5.325], [-2.007, -5.793, -5.325], [-6.02, -1.158, -4.506], [-6.02, -8.11, -4.506], [-2.007, -1.158, -4.506], [-2.007, -8.11, -4.506], [-4.013, -4.634, -4.506], [0.0, -4.634, -4.506], [-6.02, -1.158, -2.048], [-6.02, -8.11, -2.048], [-2.007, -1.158, -2.048], [-2.007, -8.11, -2.048], [-4.013, -4.634, -2.048], [0.0, -4.634, -2.048], [-4.013, 0.0, -1.229], [-4.013, -6.951, -1.229], [0.0, 0.0, -1.229], [0.0, -6.951, -1.229], [-2.007, -3.476, -1.229], [-6.02, -3.476, -1.229], [-4.013, 0.0, 1.229], [-4.013, -6.951, 1.229], [0.0, 0.0, 1.229], [0.0, -6.951, 1.229], [-2.007, -3.476, 1.229], [-6.02, -3.476, 1.229], [0.0, -9.268, 2.048], [-2.007, -5.793, 2.048], [-4.013, -9.268, 2.048], [-6.02, -5.793, 2.048], [0.0, -2.317, 2.048], [-4.013, -2.317, 2.048], [0.0, -9.268, 4.506], [-2.007, -5.793, 4.506], [-4.013, -9.268, 4.506], [-6.02, -5.793, 4.506], [0.0, -2.317, 4.506], [-4.013, -2.317, 4.506], [-6.02, -8.11, 5.325], [0.0, -4.634, 5.325], [-2.007, -8.11, 5.325], [-4.013, -4.634, 5.325], [-6.02, -1.158, 5.325], [-2.007, -1.158, 5.325], [-1.99, -8.028, 7.742], [-6.093, -1.006, 7.782], [-0.084, -4.661, 7.784], [-5.997, -8.021, 7.806], [-1.998, -1.109, 7.814], [-4.004, -4.57, 7.843], [-6.125, -3.418, 8.5], [-2.016, -10.324, 8.598], [-6.064, -10.284, 8.769], [0.011, -6.964, 8.783], [-3.966, -6.904, 8.789], [-1.972, -3.485, 8.896], [-4.122, -2.003, 10.538], [-3.431, -5.195, 10.58], [-5.816, -4.404, 10.806], [-2.143, -8.431, 10.912], [-0.241, -1.657, 11.11], [-6.059, -8.128, 11.21], [-0.677, -5.454, 11.313], [-5.977, -0.095, 12.059], [-0.252, -10.22, 12.333], [-2.694, -3.705, 12.687], [-3.948, -6.272, 12.696], [-5.95, -2.91, 12.829], [-6.296, -5.636, 12.897], [-0.26, -3.512, 13.112], [-3.942, -1.412, 13.285], [-0.222, -7.712, 13.057], [-6.058, -10.045, 13.338], [-3.259, -8.641, 13.472], [-6.06, -0.585, 15.114], [-0.888, -9.43, 15.111], [-5.644, -7.774, 14.894], [-4.316, -3.637, 15.199], [-1.309, -1.893, 14.912], [-2.286, -6.376, 15.047], [0.612, -4.891, 15.303], [1.612, -10.143, 16.7], [-3.26, -8.625, 16.724], [-0.09, -7.187, 16.824], [-6.685, -2.736, 16.937], [-3.606, -1.276, 16.754], [-4.964, -5.723, 16.908], [-1.851, -4.165, 16.867], [-5.983, -0.46, 18.503], [-0.834, -9.414, 18.488], [-5.697, -7.947, 18.444], [-4.261, -3.454, 18.534], [-1.114, -1.94, 18.45], [-2.542, -6.435, 18.503], [0.603, -4.948, 18.599], [1.6, -10.166, 20.174], [-3.25, -8.661, 20.2], [-0.11, -7.207, 20.206], [-6.714, -2.694, 20.225], [-3.552, -1.178, 20.2], [-4.967, -5.728, 20.22], [-1.823, -4.196, 20.232], [-5.976, -0.462, 21.922], [-0.804, -9.369, 21.932], [-5.692, -7.957, 21.902], [-4.258, -3.446, 21.827], [-1.099, -1.957, 21.904], [-2.541, -6.43, 21.95], [0.606, -4.983, 21.935]]}, "structure_relaxed_in_r2scan": {"lattice_angstrom": [[-8.027, 0.0, 0.0], [2.007, -10.427, 0.0], [-3.396, 1.78, 39.638]], "species": ["Rh", "Rh", "Rh", "Rh", "Rh", "Rh", "Rh", "Ge", "Y", "Y", "Y", "Y", "Y", "Y", "Ge", "Ge", "Ge", "Ge", "Ge", "Ge", "Ge", "Ge", "Ge", "Ge", "Ge", "Ge", "Ge", "Ge", "Ge", "Ge", "Ge", "Ge", "Ge", "Ge", "Ge", "Ge", "Ge", "Ge", "Ge", "Ge", "Ge", "Ge", "Ge", "Ge", "Ge", "Ge", "Ge", "Ge", "Ge", "Ge", "Ge", "Ge", "Ge", "Ge", "Ge", "Ge", "Ge", "Ge", "Ge", "Ge", "Ge", "Ge", "Ge", "Ge", "Ge", "Ge", "Ge", "Ge", "Ge", "Ge", "Ge", "Ge", "Ge", "Ge", "Ge", "Ge", "Ge", "Ge", "Ge", "Ge", "Ge", "Ge", "Ge", "Ge", "Ge", "Ge", "Ge", "Ge", "Ge", "Ge", "Ge", "Ge", "Ge", "Ge", "Ge", "Ge", "Ge", "Ge", "Y", "Rh", "Ge", "Y", "Y", "Y", "Y", "Ge", "Ge", "Ge", "Ge", "Ge", "Rh", "Rh", "Rh", "Rh", "Rh", "Rh", "Y", "Y", "Y", "Y", "Y", "Y", "Y", "Rh", "Rh", "Rh", "Rh", "Rh", "Rh", "Rh", "Y", "Y", "Y", "Y", "Y", "Y", "Y", "Rh", "Rh", "Rh", "Rh", "Rh", "Rh", "Rh", "Y", "Y", "Y", "Y", "Y", "Y", "Y"], "cartesian_positions_angstrom": [[-3.17, -4.664, -16.13], [-1.702, -7.336, -16.086], [-4.897, -1.716, -16.021], [-6.53, -5.868, -15.952], [-0.045, -10.276, -15.96], [-0.281, -2.902, -15.971], [-4.586, -8.987, -15.991], [-0.828, -5.124, -14.894], [-2.386, -10.095, -14.316], [-7.946, -0.366, -14.272], [-2.601, -2.798, -14.265], [0.28, -7.726, -14.218], [-3.979, -6.769, -14.278], [-6.146, -3.619, -14.237], [-0.137, -4.73, -12.109], [-2.001, -8.129, -12.024], [-6.022, -1.199, -12.034], [-4.073, -4.589, -12.044], [-1.984, -1.074, -11.974], [-5.906, -8.168, -11.998], [0.028, -7.012, -11.082], [-2.051, -3.456, -11.09], [-6.103, -3.511, -11.081], [-2.032, -10.439, -11.043], [-3.971, -6.92, -11.057], [-7.974, -0.012, -11.0], [-0.007, -6.972, -8.619], [-2.031, -3.484, -8.625], [-6.07, -3.495, -8.612], [-4.035, -0.017, -8.594], [-4.01, -6.944, -8.598], [-8.031, -0.008, -8.563], [-4.044, -2.337, -7.798], [-6.034, -5.807, -7.792], [-2.002, -5.793, -7.791], [-0.017, -9.282, -7.786], [-0.031, -2.327, -7.782], [-4.018, -9.266, -7.781], [0.0, -2.317, -5.325], [0.0, -9.268, -5.325], [-4.013, -2.317, -5.325], [-4.013, -9.268, -5.325], [-6.02, -5.793, -5.325], [-2.007, -5.793, -5.325], [-6.02, -1.158, -4.506], [-6.02, -8.11, -4.506], [-2.007, -1.158, -4.506], [-2.007, -8.11, -4.506], [-4.013, -4.634, -4.506], [0.0, -4.634, -4.506], [-6.02, -1.158, -2.048], [-6.02, -8.11, -2.048], [-2.007, -1.158, -2.048], [-2.007, -8.11, -2.048], [-4.013, -4.634, -2.048], [0.0, -4.634, -2.048], [-4.013, 0.0, -1.229], [-4.013, -6.951, -1.229], [0.0, 0.0, -1.229], [0.0, -6.951, -1.229], [-2.007, -3.476, -1.229], [-6.02, -3.476, -1.229], [-4.013, 0.0, 1.229], [-4.013, -6.951, 1.229], [0.0, 0.0, 1.229], [0.0, -6.951, 1.229], [-2.007, -3.476, 1.229], [-6.02, -3.476, 1.229], [0.0, -9.268, 2.048], [-2.007, -5.793, 2.048], [-4.013, -9.268, 2.048], [-6.02, -5.793, 2.048], [0.0, -2.317, 2.048], [-4.013, -2.317, 2.048], [0.0, -9.268, 4.506], [-2.007, -5.793, 4.506], [-4.013, -9.268, 4.506], [-6.02, -5.793, 4.506], [0.0, -2.317, 4.506], [-4.013, -2.317, 4.506], [-6.02, -8.11, 5.325], [0.0, -4.634, 5.325], [-2.007, -8.11, 5.325], [-4.013, -4.634, 5.325], [-6.02, -1.158, 5.325], [-2.007, -1.158, 5.325], [-2.008, -8.043, 7.74], [-6.112, -1.018, 7.776], [-0.092, -4.678, 7.79], [-6.015, -8.037, 7.801], [-2.01, -1.139, 7.799], [-4.008, -4.607, 7.865], [-6.121, -3.428, 8.504], [-2.014, -10.355, 8.56], [-6.088, -10.304, 8.76], [-0.011, -6.997, 8.781], [-3.983, -6.957, 8.852], [-1.96, -3.487, 8.921], [-4.23, -1.988, 10.518], [-3.495, -5.03, 10.507], [-5.963, -4.34, 10.88], [-2.142, -8.538, 10.892], [-0.303, -1.676, 11.071], [-6.077, -8.17, 11.2], [-0.747, -5.512, 11.273], [-6.037, -0.107, 12.052], [-0.178, -10.176, 12.365], [-2.724, -3.704, 12.641], [-3.938, -6.246, 12.598], [-6.041, -2.739, 12.859], [-6.314, -5.74, 12.857], [-0.285, -3.619, 13.086], [-3.915, -1.367, 13.186], [-0.276, -7.65, 13.089], [-6.017, -10.009, 13.429], [-3.269, -8.6, 13.448], [-5.991, -0.535, 15.149], [-0.838, -9.368, 15.137], [-5.599, -7.718, 14.916], [-4.298, -3.576, 15.168], [-1.262, -1.862, 14.863], [-2.286, -6.316, 15.014], [0.657, -4.883, 15.277], [1.637, -10.111, 16.701], [-3.218, -8.61, 16.744], [-0.08, -7.147, 16.838], [-6.645, -2.702, 16.937], [-3.566, -1.232, 16.779], [-4.901, -5.675, 16.91], [-1.83, -4.152, 16.85], [-5.964, -0.442, 18.526], [-0.809, -9.405, 18.497], [-5.665, -7.931, 18.421], [-4.226, -3.431, 18.525], [-1.099, -1.921, 18.415], [-2.508, -6.425, 18.512], [0.638, -4.932, 18.579], [1.607, -10.156, 20.172], [-3.222, -8.644, 20.214], [-0.089, -7.199, 20.198], [-6.716, -2.681, 20.226], [-3.523, -1.165, 20.219], [-4.946, -5.716, 20.214], [-1.796, -4.188, 20.222], [-5.947, -0.443, 21.937], [-0.763, -9.378, 21.95], [-5.675, -7.939, 21.884], [-4.232, -3.439, 21.812], [-1.066, -1.969, 21.9], [-2.51, -6.425, 21.996], [0.604, -4.984, 21.905]]}}], "notes_on_the_results": {"notes": ["in 2 of its 4 cells the two crystals have mixed, so the interface isn't abrupt: the barrier there is that of the mixed layer found, and not of the contact's own crystal and face, and the interface energy includes the heat of that reaction, as far as this thin cell and short search let it go", "the search could add or remove atoms at the chemical potentials given, as if from a reservoir, and the interface energy includes what that gained; had the two crystals been their only source, with pure elements left over, the same cells would give 0.26 J/m², or less if those elements reacted in turn"]}, "run_times": ["structure search with the learned potential PET-MAD, 7 runs (90 to 184 atoms): 289 to 793 s each on 16 vCPUs (AMD EPYC, Intel Xeon).", "r²SCAN relaxation in our DFT code, 3 runs (93 to 151 atoms): 125 to 526 s each on 16 vCPUs (AMD EPYC, Intel Xeon).", "r²SCAN single point in our DFT code (93 atoms): 488 s on 16 vCPUs (Intel Xeon).", "r²SCAN relaxation in our DFT code (183 atoms): 157 s on 60 vCPUs (AMD EPYC).", "r²SCAN single point in our DFT code, 2 runs (151 to 183 atoms): 217 to 278 s each on 60 vCPUs (AMD EPYC, Intel Xeon).", "r²SCAN single point in our DFT code (128 atoms): 344 s on 16 vCPUs (AMD EPYC)."]}